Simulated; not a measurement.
{"material": "amorphous La₇₁Hf₂₀Al₉ oxide", "family": "amorphous high-κ oxides", "design": {"base": "La", "second": "Al", "second_percent": 9, "third": "Hf", "third_percent": 20, "fourth": null, "fourth_percent": 0, "nitrogen": 0}, "nominal_atomic_percent": {"Al": 3.46, "Hf": 7.69, "La": 27.31, "O": 61.54}, "method": "One cell of this glass, which learned potentials quenched from the melt and DFT then relaxed. One cell's values scatter about the glass's. Springs kept the hot anions from pairing. So fast a quench leaves more disorder than a real glass has, and the composition may really crystallise or unmix. VASP then calculated the cells in r²SCAN+rVV10 at one k-point, without spin. A cell counts as relaxed if no force is over 0.15 eV/Å. A learned potential proposes how the ions follow a strain or a field, and directions in which it slides are pinned. That can leave one cell's modulus a fifth too high. The moduli are Voigt's averages, an upper bound. Neighbours are counted within 1.32 times the cation's usual distance to its three nearest anions, and their means are over the cations. The mean bond length averages each kind of bond's median. The formation energy is from the elements' crystals and molecules, whose runs had their own cutoff and k-meshes, with no correction. The electrons' responses are plain r²SCAN's. The spectrum is of independent electrons on a finer mesh, with the empty bands raised by HSE06's shift. Tauc's line is fitted where α is 30,000 to 200,000 per cm, and no gap is given where it ends well below the cells' lowest transitions. The index is at 633 nm, from ε∞ in a finite field, with that spectrum's dispersion.", "check_against_measurements": {"summary": "Against measurements on dense films and bulk glasses of oxides and oxynitrides, this method's mean error, and its root-mean-square error in a change, were: density 1% low and 5% (45 cases); Young's modulus 18% low and 21% (29 cases); index 1% high and 3% (34 cases); dielectric constant κ 3% low and 37% (76 cases); Tauc gap 13% low and 23% (31 cases, and 1 with no value). Over amorphous materials of all sorts, they were 1% high and 2% for 50 bond lengths, and 1% high and 13% for 53 coordination numbers. No formation energy or thermal conductivity was compared.", "properties": {"density": {"bar": "met", "least_change_taken_as_resolved": "12%"}, "Young's modulus": {"bar": "missed, with an error in a change of 21% (23% among films), against a bar of 11% and 64% for predicting no change", "least_change_taken_as_resolved": "26%"}, "refractive index": {"bar": "missed, with an error in a change of 4.1% among films, against a bar of 3.5% and 19% for predicting no change", "least_change_taken_as_resolved": "7%"}, "dielectric constant κ": {"bar": "missed, with an error in a change of 37% (45% among films), against a bar of 15% and 90% for predicting no change", "least_change_taken_as_resolved": "57%"}, "Tauc gap": {"bar": "missed, with an error in a change of 23%, against a bar of 9% and 39% for predicting no change", "least_change_taken_as_resolved": "26%"}, "mean bond length": {"bar": "missed, with an error in a change of 2.7% among films, against a bar of 2% and 22% for predicting no change", "least_change_taken_as_resolved": "4%"}, "mean coordination number": {"bar": "missed, with an error in a change of 13% (15% among films), against a bar of 10% and 69% for predicting no change", "least_change_taken_as_resolved": "17%"}}}, "known_limit": "In the comparison with measurements, five of nine films with much La or Zr had a calculated κ of 1.6 to 1.8 times the measured one, though two of LaLuO₃ had a third too little. So a rise in κ that comes from adding either may not be real.", "atoms_in_the_cell": {"Al": 3, "Hf": 8, "La": 27, "O": 61}, "density_g_per_cm3": 6.443, "mean_coordination": 6.105, "mean_bond_length_angstrom": 2.35, "formation_energy_ev_per_atom": -3.69, "failures": ["It gave no elastic constants. They came out unstable, which this method's noise can cause."], "structure_from_the_learned_potential": {"cubic_cell_side_angstrom": 11.7, "positions_angstrom": {"Al": [[1.012, 2.125, 4.479], [4.852, 10.938, 3.584], [3.07, 4.921, 8.016]], "Hf": [[5.884, 0.575, 9.951], [0.897, 3.709, 1.265], [2.629, 6.228, 10.636], [10.46, 9.725, 1.792], [10.647, 9.763, 7.92], [6.997, 4.982, 5.581], [6.325, 6.536, 11.529], [7.333, 0.074, 1.249]], "La": [[1.449, 0.267, 1.874], [1.575, 9.921, 4.788], [2.639, 1.738, 10.315], [8.901, 6.568, 8.199], [8.622, 3.375, 11.532], [7.298, 8.027, 2.778], [6.995, 10.255, 6.333], [8.616, 1.083, 7.95], [4.359, 7.682, 5.406], [7.99, 9.628, 10.454], [3.669, 4.414, 4.364], [3.819, 8.721, 1.644], [0.896, 6.833, 2.597], [10.876, 0.748, 10.807], [3.335, 9.763, 8.25], [4.255, 1.477, 6.727], [10.365, 4.562, 5.041], [0.735, 9.148, 10.731], [9.854, 8.233, 4.946], [0.831, 6.923, 7.003], [0.757, 0.794, 7.157], [10.052, 6.602, 0.366], [4.309, 3.775, 0.859], [9.952, 0.51, 4.309], [5.773, 3.951, 8.992], [6.626, 1.957, 4.042], [11.436, 4.098, 9.39]], "O": [[4.941, 2.19, 10.807], [9.927, 7.818, 2.511], [5.849, 6.133, 4.427], [1.615, 5.569, 8.824], [7.376, 7.392, 10.079], [3.077, 5.645, 6.419], [6.349, 1.829, 8.315], [5.11, 3.399, 2.87], [8.042, 0.738, 5.651], [6.45, 4.512, 11.182], [10.409, 11.539, 6.764], [11.194, 5.092, 1.854], [3.422, 3.199, 8.205], [1.394, 11.568, 11.25], [7.084, 11.041, 8.758], [2.802, 8.243, 10.143], [11.05, 7.967, 8.849], [2.827, 7.807, 3.504], [8.317, 1.307, 2.508], [7.073, 5.225, 7.561], [8.326, 10.075, 1.444], [2.67, 11.381, 6.56], [5.506, 3.473, 5.747], [2.443, 2.165, 0.964], [8.86, 8.855, 7.313], [10.8, 11.674, 1.346], [11.119, 2.98, 11.698], [2.033, 4.276, 11.205], [10.725, 5.186, 7.343], [8.667, 6.231, 5.573], [7.771, 1.183, 11.271], [4.203, 6.243, 0.275], [9.736, 10.918, 9.416], [10.2, 8.902, 11.582], [0.809, 9.311, 1.605], [2.491, 8.521, 6.469], [6.132, 10.869, 11.388], [3.205, 10.742, 2.956], [4.153, 5.623, 9.245], [0.952, 6.868, 11.678], [0.786, 10.472, 8.591], [9.535, 5.218, 10.272], [5.75, 0.201, 2.419], [2.529, 2.561, 5.216], [11.322, 2.454, 5.539], [0.591, 1.918, 9.155], [0.835, 0.377, 4.446], [4.115, 0.197, 9.053], [10.81, 10.117, 3.773], [5.26, 0.061, 5.078], [0.021, 6.478, 4.762], [11.569, 9.004, 6.25], [0.52, 2.498, 2.857], [5.924, 8.193, 0.944], [2.309, 4.821, 2.363], [5.198, 9.032, 7.014], [5.272, 9.2, 3.542], [8.21, 3.659, 4.741], [7.801, 6.241, 1.118], [9.479, 2.524, 9.508], [7.979, 9.438, 4.469]]}}, "structure_relaxed_by_dft": {"cubic_cell_side_angstrom": 11.713, "positions_angstrom": {"Al": [[0.999, 2.128, 4.519], [4.876, 10.958, 3.612], [3.089, 4.899, 8.044]], "Hf": [[5.876, 0.575, 9.901], [0.898, 3.71, 1.279], [2.629, 6.233, 10.642], [10.504, 9.751, 1.801], [10.66, 9.737, 7.935], [7.002, 4.964, 5.6], [6.326, 6.562, 11.586], [7.271, 0.122, 1.114]], "La": [[1.461, 0.291, 1.902], [1.574, 9.909, 4.803], [2.645, 1.724, 10.342], [8.896, 6.55, 8.232], [8.613, 3.229, 11.671], [7.326, 8.182, 2.744], [7.0, 10.281, 6.299], [8.629, 1.076, 7.991], [4.345, 7.667, 5.412], [7.985, 9.655, 10.416], [3.662, 4.393, 4.379], [3.797, 8.749, 1.662], [0.882, 6.828, 2.59], [10.922, 0.7, 10.819], [3.363, 9.768, 8.236], [4.283, 1.488, 6.722], [10.364, 4.542, 5.086], [0.752, 9.144, 10.751], [9.868, 8.203, 4.961], [0.847, 6.893, 7.03], [0.788, 0.777, 7.189], [10.003, 6.626, 0.35], [4.308, 3.795, 0.858], [10.012, 0.398, 4.422], [5.807, 3.95, 9.08], [6.67, 2.0, 3.961], [11.411, 4.074, 9.445]], "O": [[4.958, 2.181, 10.821], [9.922, 7.865, 2.505], [5.807, 6.093, 4.481], [1.628, 5.537, 8.849], [7.42, 7.393, 10.141], [3.081, 5.625, 6.443], [6.357, 1.841, 8.3], [5.05, 3.346, 2.877], [8.081, 0.765, 5.632], [6.464, 4.524, 11.289], [10.448, 11.503, 6.737], [11.197, 5.111, 1.784], [3.456, 3.186, 8.237], [1.41, 11.571, 11.296], [7.035, 11.018, 8.709], [2.786, 8.228, 10.089], [11.051, 7.965, 8.892], [2.816, 7.829, 3.509], [8.101, 1.742, 1.996], [7.1, 5.156, 7.59], [8.362, 10.208, 1.436], [2.671, 11.353, 6.547], [5.538, 3.433, 5.697], [2.452, 2.176, 0.972], [8.859, 8.855, 7.337], [10.823, 0.006, 1.437], [11.16, 2.892, 0.033], [2.032, 4.286, 11.244], [10.729, 5.188, 7.369], [8.651, 6.233, 5.607], [7.739, 1.113, 11.045], [4.207, 6.271, 0.274], [9.721, 10.939, 9.39], [10.211, 8.973, 11.601], [0.823, 9.332, 1.592], [2.484, 8.499, 6.496], [6.077, 10.888, 11.37], [3.229, 10.764, 2.984], [4.174, 5.61, 9.268], [0.982, 6.896, 11.703], [0.76, 10.487, 8.629], [9.544, 5.2, 10.328], [5.825, 0.142, 2.445], [2.504, 2.56, 5.282], [11.312, 2.425, 5.577], [0.61, 1.908, 9.176], [0.836, 0.381, 4.469], [4.078, 0.215, 9.032], [10.934, 10.061, 3.803], [5.301, 0.106, 5.078], [0.017, 6.45, 4.769], [11.577, 8.962, 6.284], [0.55, 2.54, 2.902], [5.908, 8.267, 0.925], [2.292, 4.842, 2.386], [5.202, 9.056, 6.974], [5.303, 9.222, 3.627], [8.222, 3.688, 4.688], [7.778, 6.345, 1.184], [9.537, 2.485, 9.516], [8.123, 9.599, 4.442]]}}, "run_times": ["melt and quench on the learned potential PET-MAD-S 1.6 (with VASP's single points, to correct its pressure), 6 runs (99 to 104 atoms): 6,802 to 14,151 s each on 4 vCPUs (AMD EPYC).", "r²SCAN+rVV10 relaxation in VASP, 6 runs (99 to 104 atoms): 569 to 3,558 s each on 16 vCPUs (AMD EPYC, Intel Xeon).", "r²SCAN response to a field in VASP, 4 runs (99 to 104 atoms): 2,165 to 5,067 s each on 16 vCPUs (AMD EPYC, Intel Xeon).", "r²SCAN+rVV10 force constants in VASP, 4 runs (99 to 104 atoms): 2,942 to 4,269 s each on 16 vCPUs (AMD EPYC).", "r²SCAN+rVV10 elastic constants in VASP, 5 runs (99 to 104 atoms): 2,503 to 5,870 s each on 16 vCPUs (AMD EPYC, Intel Xeon).", "HSE06 levels in VASP, 4 runs (99 to 104 atoms): 331 to 640 s each on 16 vCPUs (AMD EPYC, Intel Xeon).", "r²SCAN optical spectrum in VASP, 4 runs (99 to 104 atoms): 1,076 to 2,355 s each on 16 vCPUs (AMD EPYC, Intel Xeon).", "r²SCAN response to a field in VASP (again, by damped steps, as the Born charges had missed their sum rule) (99 atoms): 4,880 s on 16 vCPUs (AMD EPYC).", "r²SCAN+rVV10 elastic constants in VASP, with no result: 5,540 s on 16 vCPUs (AMD EPYC)."]}